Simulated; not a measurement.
{"formula": "IrSb3", "space_group": "Im-3", "property": "the elastic constants, and the bulk, shear and Young's moduli, in HSE06", "method": {"name": "small strains in HSE06, starting from the crystal as relaxed in HSE06", "program": "dft", "run_in": "HSE06", "as_run": ["The DFT code strained the relaxed crystal in HSE06. Its stresses are corrected for a coarse k-mesh by runs of r²SCAN."], "in_general": "The crystal is relaxed in HSE06, with D3 dispersion if its ground state is in HSE06+D3 or has layers, chains or molecules, and strained slightly along each independent direction, in its magnetic order. Each cell's atoms are relaxed on a coarse k-mesh, and r²SCAN's change of stress on a fine one corrects for that, except in magnetic, correlated or nearly gapless insulators. The moduli are Hill's means at 0 K. The DFT code relaxes the crystal and each strained cell's atoms, and gives the stresses. Our own scripts combine them and fit the constants.", "caveats": ["Those differ slightly, which adds to the error of any difference between the runs, and can by itself fail a check."]}, "notes": ["The DFT code strained the relaxed crystal in HSE06. Its stresses are corrected for a coarse k-mesh by runs of r²SCAN."], "structure": {"cell": {"a": 9.273}, "sites": [["Ir", "8c", 0.25, 0.25, 0.25], ["Sb", "24g", 0, 0.1533, 0.3404]], "relaxed_in": "HSE06", "starting_structure": "a measured one from the Crystallography Open Database"}, "values": {"bulk_modulus_in_HSE06_in_GPa": 115, "shear_modulus_in_HSE06_in_GPa": 73, "Young's_modulus_in_HSE06_in_GPa": 180}, "notes_on_the_results": {"notes": ["Elastic constants in GPa (atoms relaxed under strains of about 1%): C₁₁ = 232, C₁₂ = 56.5, C₄₄ = 64.2.", "A polycrystal, by Hill's mean: bulk modulus 115 GPa, shear modulus 72.7 GPa, Young's modulus 180 GPa, Poisson's ratio 0.24.", "Held at HSE06's lattice and not its own, and with its atoms relaxed, r²SCAN gives a bulk modulus of 118 GPa and a shear modulus of 70.7 GPa."]}, "run_times": {"this_calculation": ["r²SCAN relaxation in a fixed cell for the elastic constants, 3 runs (16 atoms, 7×7×7 k-mesh, 5 steps): 41 s to 3.4 min each on 16 vCPUs, summing to 5.9 min.", "HSE06 relaxation in a fixed cell for the elastic constants, 2 runs (16 atoms, 2×2×2 k-mesh, 4 steps): 28 to 34 s each on 16 vCPUs.", "r²SCAN single point for the elastic constants, 2 runs (16 atoms, 2×2×2 k-mesh): 6 s each on 4 vCPUs (AMD EPYC).", "r²SCAN single point for the elastic constants, 2 runs (16 atoms, 7×7×7 k-mesh): 21 s each on 16 vCPUs (AMD EPYC).", "Together these used 2.1 vCPU-hours."]}}